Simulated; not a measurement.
{"formula": "AgScZrSe4", "space_group": "Imma", "property": "dielectric response", "method": {"name": "r²SCAN perturbation theory for the field, and r²SCAN+rVV10 finite displacements for the vibrations, at 0 K", "program": "dft"}, "notes": ["In our tests on crystals that have gaps under 1.5 eV and no Pb or Bi, the electronic permittivity was up to 40% off.", "The indices and the reflectance, at normal incidence, hold well below the gap and above the vibrations, and the polarisability is by Clausius and Mossotti's relation. A single permittivity is a mean over directions, and the single index and the reflectance follow from the mean electronic permittivity. The principal indices are listed lowest first, and the birefringence is their spread.", "Tensors have x along a and y in the plane of a and b, and a Born tensor is that of the atom at its site's listed position, with a row for each direction of the field. An element's sites are numbered in the structure's order.", "The listed frequencies are harmonic, at Γ and transverse, with each degenerate set given once. Stability away from Γ wasn't calculated.", "The remaining notes are on the crystal's structure and ground state.", "r²SCAN+rVV10 puts Cu's and Ag's filled d levels too high, so such a compound's gap is typically 0.6 to 1.1 eV too narrow, and can close."], "caution": "Some of these results are doubtful; see the notes after them.", "structure": {"cell": {"a": 7.889, "b": 7.914, "c": 11.181}, "sites": [["Ag", "4e", 0, 0.25, 0.6204], ["Sc", "4a", 0, 0, 0], ["Zr", "4c", 0.25, 0.25, 0.25], ["Se", "8h", 0, 0.0162, 0.2434], ["Se", "8i", 0.2318, 0.25, 0.0106]], "relaxed_in": "r²SCAN+rVV10", "starting_structure": "a calculated one from the Alexandria database"}, "values": {"static_permittivity": 26.6, "electronic_permittivity": 9.88, "ionic_permittivity": 16.7, "refractive_index": 3.14, "principal_refractive_indices": [3.084, 3.145, 3.199], "birefringence": 0.115, "reflectance_below_the_gap": 0.268, "electronic_polarisability_Å3_per_formula_unit": 31.1, "static_permittivity_tensor": [[36.5, 0, 0], [0, 19.3, 0], [0, 0, 24.0]], "electronic_permittivity_tensor": [[10.2, 0, 0], [0, 9.51, 0], [0, 0, 9.89]], "born_charges_e": [{"site": "Ag", "mean": 1.23, "tensor": [[1.2, 0, 0], [0, 1.25, 0], [0, 0, 1.24]]}, {"site": "Sc", "mean": 3.73, "tensor": [[2.95, 0, 0], [0, 4.6, 1.69], [0, 2.08, 3.63]]}, {"site": "Zr", "mean": 5.85, "tensor": [[7.51, 0, 1.52], [0, 4.11, 0], [1.16, 0, 5.91]]}, {"site": "Se1", "mean": -2.79, "tensor": [[-3.61, 0, 0], [0, -2.54, -0.42], [0, -0.22, -2.23]]}, {"site": "Se2", "mean": -2.61, "tensor": [[-2.22, 0, -0.34], [0, -2.44, 0], [-0.55, 0, -3.16]]}], "infrared_active_frequencies_cm-1": [52, 59, 61, 63, 65, 91, 116, 149, 150, 151, 162, 170, 172, 177, 190, 193, 252, 259, 272, 286], "permittivity_that_each_adds": [0.75, 0.02, 0.32, 0.49, 0.0, 0.62, 6.95, 3.3, 0.17, 0.23, 0.09, 1.26, 0.09, 0.07, 0.44, 1.41, 0.08, 0.2, 0.23, 0.0], "other_optical_frequencies_cm-1": [52, 75, 77, 79, 82, 122, 125, 134, 136, 142, 156, 160, 168, 172, 195, 196, 200, 207, 221], "highest_polar_longitudinal_frequency_cm-1": 288}, "ground_state": {"method": "r²SCAN+rVV10", "program": "dft", "energy_above_hull_meV_per_atom": 6, "magnetic_order": "none"}, "notes_on_the_results": {"notes": ["The least direct gap is only 0.47 eV in r²SCAN+rVV10, whose gaps are usually too narrow, so the electronic permittivity and the figures that grow with it may be too large. In our tests r²SCAN's ε∞ was 7% above measurement in GaAs, but 29% in Cu₂O, whose band edge has d states.", "Of the 16.7 that the ions add to the mean permittivity, 6.95 comes from the vibration at 116 cm⁻¹ (kinetic energy 50% Zr and 45% Se), 3.30 from that at 149 cm⁻¹ (52% Zr, 31% Se and 15% Sc) and 1.41 from that at 193 cm⁻¹ (78% Sc and 22% Se). The lowest vibration that adds 0.1 or more is at 52 cm⁻¹ (47% Se and 43% Zr), and adds 0.75. The polar vibrations' mean frequency, weighted by what each adds and taken over inverse squares, is 111 cm⁻¹.", "The lowest optical vibration's kinetic energy is 51% Zr and 44% Se, and the highest one's 59% Sc, 22% Zr and 19% Se.", "The structure's symmetry forbids piezoelectricity."], "on_the_method": {"known_error": "In our tests against measurements, in r²SCAN, electronic permittivities over 5, in transition metals' compounds, were typically 16% too high (12 crystals), and static ones from 20 to 40 were 16% off (20, mostly measured at room temperature)."}}, "run_times": {"this_property": ["r²SCAN+rVV10 finite-difference Γ-point phonons with their ground state (14 atoms, 5×5×5 k-mesh): 3.1 min on 16 vCPUs (AMD EPYC).", "r²SCAN DFPT permittivity and Born charges with their ground state (14 atoms, 5×5×5 k-mesh, further k-points of its own for the field's response): 2.1 min on 16 vCPUs (Intel Xeon).", "Together these used 83 vCPU-minutes."]}}